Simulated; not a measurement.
{"material": "A free film of polar orthorhombic (Pca2₁) Hf0.5Zr0.5O2 with (111) faces, 5 layers of cations thick, at its crystal's own lattice, with 6 × (H2O taken up) on each face of the cell", "series": ["A free film of polar orthorhombic (Pca2₁) Hf0.5Zr0.5O2 with (111) faces, 5 layers of cations thick, at its crystal's own lattice, with both faces ended alike. What changes is the ending.", "A free film of a compound in the phase polar orthorhombic (Pca2₁) with (111) faces, 5 layers of cations thick, at its crystal's own lattice, with 6 × (H2O taken up) on each face of the cell. What changes is the compound.", "A free film of Hf0.5Zr0.5O2 with faces that come from the fluorite cube's {111}, 5 layers of cations thick, at its crystal's own lattice, with 6 × (H2O taken up) on each face of the cell. What changes is the phase and its face.", "A free film of polar orthorhombic (Pca2₁) Hf0.5Zr0.5O2 with (111) faces, 5 layers of cations thick, at its crystal's own lattice, with n × (H2O taken up) on each face of the cell. What changes is the number n."], "method": "Plane-wave PAW DFT in VASP 6.6.1, with static nuclei and a 600 eV cutoff, on a neutral periodic film of Zr10Hf10O52H24 with 14 Å of vacuum and a dipole correction. It was cut from the crystal's r²SCAN+rVV10 structure (indexed on a cell of 5.248, 5.039 and 5.061 Å at 90.0°, 90.2° and 90.0°), with a face of 7.142 × 7.275 Å at 60.9°. Hf and Zr fill alternate planes, which cross the film. Energies are on a 1×2 k-mesh that is shifted off Γ. Levels are on a 2×2 one with Γ, which can miss a band's edge, and so are HSE06's energies, as differences from r²SCAN+rVV10's. One-shot HSE06 is HSE06's energy and levels on r²SCAN+rVV10's orbitals, without self-consistency. There is no vibrational energy, substrate or electrode. The learned potential PET-MAD, with an electrostatic term of ours, relaxed 2014 arrangements of a face on 1 cut of the crystal, with the inside held, and then 48 whole films. With its steps, r²SCAN+rVV10 relaxed 5 structures, and this is the lowest that keeps the phase. The others ended +0.10, +0.10, +0.15 and +0.20 eV from it. No larger cell was searched, and no other phase unless the film fell into it. Every atom was free, with no symmetry. The other functionals' values are single points on that structure and on its crystal's. By our own marks, a film keeps its phase if at most a twentieth of its middle layers' bonds break, as few are new, and as vectors they lie within 0.35 Å of the crystal's on average. A bond that moves by over 1.2 Å counts as broken.", "known_errors": ["r²SCAN+rVV10's adsorption energies of water, with no vibrations, against 10 heats measured on oxides' powders: 39% off on average (our mark is 25%), and 10 are too large in size; the changes between them are 59% off (mark 50%), and 26 of 33 go the right way. This missed our marks.", "r²SCAN+rVV10's adsorption energies of water and ammonia, with no vibrations, against 6 from thermal desorption off single faces of TiO2 and MgO: 24% off on average (our mark is 25%), and 5 are too large in size; the changes between them are 40% off (mark 50%), and 6 of 6 go the right way. This met our marks.", "r²SCAN+rVV10's surface energies with water, against 7 measured on powders: 62% off on average (our mark is 25%), and 0 are too large in size; the changes between them are 92% off (mark 50%), and 13 of 17 go the right way. This missed our marks.", "The crystals' ionisation energies in HSE06, one-shot or self-consistent, against 9 from photoemission on oxides and GaN: 7% off on average (our mark is 10%), and 3 are too large in size; the changes between them are 71% off (mark 50%), and 24 of 27 go the right way. This missed our marks.", "A search with twice the effort, from another seed, found a lower form, by over 0.02 J/m², in 3 of 34 films with an ending or moved ions that keep their phase. The largest gain was 0.09 J/m², or 8% of their mean surface energy.", "The records give the forms so found, but a film with no such start may have missed as much.", "With hydrogen on the faces, the levels depend on which of several nearly tied arrangements is lowest. In 33 of our first 94 watered films with several forms, those within 0.1 eV of each other differed by over 0.5 eV in the vacuum's step, and by up to 1.9 eV, or 30% of an ionisation energy.", "In PBEsol, Quantum ESPRESSO's energies for each area differ from VASP's by 1.1% on average, in 82 of our bare films.", "On average over the 306 of our bare Hf0.5Zr0.5O2 films that had both, one-shot HSE06 differs from self-consistent HSE06 by 0.2% in the energy for each area, +0.05 eV (+0.6%) in the ionisation energy and +0.13 eV (+2.4%) in the gap."], "doubts": ["Some of these results are doubtful; see the notes after them."], "thickness_at_the_crystal's_density_nm": 1.47, "r²SCAN+rVV10_phase": "Of the 53 bonds that its middle has as cut, it has broken 0, and it has made 0 new. As vectors they lie 0.11 Å from the crystal's. The coordination there is 6.6. So it keeps its phase.", "energies": {"about": "The film's energy over that of its crystal and the gases, for the area of its two faces, so it's their mean. The cell takes up 12 H2O, as free molecules at 0 K.", "excess_energy_J_per_m2": {"r²SCAN+rVV10": -0.711, "r²SCAN": -0.667, "PBEsol": -0.775, "LDA": -1.328, "one-shot HSE06": -0.444}, "the_compound's_usual_phase": "monoclinic (P2₁/c)", "the_film's_energy_over_that_phase's_crystal_and_the_gases_meV_per_cation": {"r²SCAN+rVV10": -162.8, "r²SCAN": -134.3, "PBEsol": -164.4, "LDA": -332.8, "one-shot HSE06": -59.5}, "its_own_crystal's_part_of_that_meV_per_cation": {"r²SCAN+rVV10": 38.7, "r²SCAN": 54.6, "PBEsol": 55.2, "LDA": 43.3, "one-shot HSE06": 66.1}, "coverage": "13.22 × (H2O taken up) per nm²", "energy_of_the_change_from_the_bare_film_eV": {"for": "each (H2O taken up)", "r²SCAN+rVV10": -1.121, "r²SCAN": -0.982, "PBEsol": -1.004, "LDA": -1.378, "one-shot HSE06": -0.821, "methods_agree_on_the_sign": "yes"}}, "r²SCAN+rVV10_stress": {"about": "The film's stress beyond its crystal's, as the mean of its two faces. It's positive where a face would shrink, and x is along the cell's first axis.", "excess_stress_N_per_m": {"xx": -0.65, "yy": -0.22, "xy": -0.46}}, "r²SCAN+rVV10_polarisation": {"the_crystal's_bound_charge_by_formal_charges": "0.87 e on each face of the cell (31 μC/cm²), positive on the bottom", "cations'_mean_shift_against_the_anions_along_x_y_and_the_normal_A": {"in_the_crystal": [0.204, -0.127, -0.16], "in_the_film's_middle": [0.195, -0.107, -0.056]}, "about_that_shift": "The film's is the crystal's, plus the mean change in each middle cation's offset from the centre of the 8 anions that are its nearest in the unstrained crystal. ", "that_shift_in_the_middle_along_the_crystal's_as_percent_of_it": 75}, "levels_eV": {"the_top's_vacuum_over_the_bottom's": {"r²SCAN+rVV10": 2.31, "r²SCAN": 2.31, "PBEsol": 2.11, "LDA": 2.16}, "about_the_edges": "Against the vacuum beside each face. The film's own edges are its last filled and first empty levels, wherever in the film they lie. The crystal's edges are those of the bulk, placed by the mean potential at the middle layers' cations, so they leave out surface states and confinement.", "the_film's_own_edges": {"r²SCAN+rVV10": {"top": {"ionisation_energy": 6.67, "electron_affinity": 3.42}, "bottom": {"ionisation_energy": 4.37, "electron_affinity": 1.12}, "gap": 3.25}, "one-shot HSE06": {"top": {"ionisation_energy": 7.43, "electron_affinity": 3.14}, "bottom": {"ionisation_energy": 5.12, "electron_affinity": 0.83}, "gap": 4.29}}, "the_crystal's_edges": {"r²SCAN+rVV10": {"top": {"ionisation_energy": 7.38, "electron_affinity": 2.83}, "bottom": {"ionisation_energy": 5.08, "electron_affinity": 0.53}, "gap": 4.55}, "one-shot HSE06": {"top": {"ionisation_energy": 8.13, "electron_affinity": 2.35}, "bottom": {"ionisation_energy": 5.83, "electron_affinity": 0.05}, "gap": 5.78}}, "change_in_the_crystal's_ionisation_energy_from_the_bare_film_as_the_faces'_mean": {"r²SCAN+rVV10": -1.08, "one-shot HSE06": -1.08, "methods_agree_on_the_sign": "yes"}}, "r²SCAN+rVV10_structure": {"about": "Coordinations are Hoppe's effective ones, with their weighted bond lengths. An anion's charge is Bader's, with its hydrogens'. A face's anions are those down to 1.2 Å under its outer layer of cations.", "space_group_within_0.05_A": "P1", "its_cut_leaves_two_like_faces": false, "the_crystal": {"coordination": 6.8, "bond_A": 2.139, "bader_charge_e": 2.67, "anions": ["4 O on 3 cations at 2.11 Å, -1.33 e", "4 O on 4 cations at 2.18 Å, -1.35 e"]}, "layers_of_cations_from_the_top": {"coordination": [6.6, 6.6, 6.6, 6.5, 6.4], "bond_A": [2.139, 2.13, 2.131, 2.13, 2.128], "bader_charge_e": [2.68, 2.67, 2.67, 2.67, 2.67]}, "spacings_between_them_A": [2.945, 2.966, 2.967, 2.973], "their_changes_from_the_crystal's_percent": [-0.1, 0.6, 0.6, 0.8], "each_face's_anions_and_any_foreign_ones_inside": {"top": ["1 O on 2 cations at 2.02 Å, -1.28 e", "4 O on 3 cations at 2.12 Å, -1.32 e", "2 O on 4 cations at 2.18 Å, -1.34 e", "1 OH on 1 cation at 2.16 Å, -0.68 e", "1 OH on 2 cations at 2.18 Å, -0.70 e", "3 OH2 on 0 cations, +0.00 e", "2 OH2 on 1 cation at 2.22 Å, +0.00 e"], "bottom": ["4 O on 3 cations at 2.11 Å, -1.32 e", "2 O on 4 cations at 2.19 Å, -1.34 e", "2 OH on 1 cation at 2.18 Å, -0.70 e", "1 OH on 2 cations at 2.17 Å, -0.70 e", "1 OH on 3 cations at 2.30 Å, -0.70 e", "2 OH2 on 0 cations, -0.02 e", "2 OH2 on 1 cation at 2.40 Å, -0.02 e"]}, "cell_A": [[7.142, 0.0, 0.0], [3.541, 6.355, 0.0], [0.0, 0.0, 34.7]], "fractional_positions": {"H": "0.6845 0.4960 0.7984; 0.5692 0.1046 0.7869; 0.4493 0.8747 0.7747; 0.5728 0.2718 0.7608; 0.5591 0.5478 0.7594; 0.8895 0.0244 0.7561; 0.1307 0.9848 0.7555; 0.3366 0.0766 0.7480; 0.8184 0.5854 0.7469; 0.2821 0.6034 0.7363; 0.8250 0.7676 0.7199; 0.3258 0.3305 0.7184; 0.7428 0.9165 0.2714; 0.0964 0.0509 0.2706; 0.6055 0.4505 0.2648; 0.8449 0.5143 0.2645; 0.0552 0.5346 0.2608; 0.4998 0.8090 0.2594; 0.2834 0.6061 0.2531; 0.7675 0.2252 0.2472; 0.4684 0.1872 0.2405; 0.2507 0.1981 0.2404; 0.0540 0.8932 0.2325; 0.0742 0.0473 0.2016", "O": "0.6584 0.1665 0.7802; 0.6391 0.5941 0.7773; 0.3377 0.0222 0.7739; 0.0263 0.9585 0.7413; 0.4254 0.4938 0.7297; 0.9008 0.6117 0.7267; 0.2671 0.2496 0.7053; 0.7350 0.9662 0.6944; 0.3223 0.8601 0.6871; 0.8070 0.3188 0.6861; 0.1420 0.6455 0.6687; 0.6806 0.6746 0.6515; 0.1353 0.1822 0.6421; 0.5118 0.2711 0.6401; 0.9315 0.9600 0.6187; 0.4099 0.6435 0.6083; 0.9898 0.5395 0.6049; 0.4789 0.9888 0.6021; 0.8070 0.3363 0.5832; 0.3373 0.3535 0.5658; 0.7930 0.8679 0.5580; 0.1819 0.9512 0.5547; 0.5937 0.6423 0.5316; 0.0651 0.3301 0.5225; 0.6500 0.2263 0.5196; 0.1389 0.6751 0.5188; 0.4650 0.0220 0.4984; 0.9963 0.0357 0.4802; 0.4494 0.5517 0.4720; 0.8419 0.6378 0.4694; 0.2517 0.3266 0.4465; 0.7231 0.0158 0.4374; 0.3066 0.9134 0.4340; 0.7995 0.3593 0.4330; 0.1242 0.7064 0.4138; 0.6548 0.7223 0.3953; 0.1085 0.2383 0.3862; 0.5053 0.3226 0.3843; 0.9062 0.0034 0.3601; 0.3718 0.7165 0.3523; 0.9657 0.6035 0.3487; 0.4580 0.0464 0.3471; 0.7762 0.4007 0.3303; 0.3165 0.4101 0.3127; 0.7690 0.9164 0.2986; 0.1314 0.0294 0.2979; 0.5736 0.6839 0.2753; 0.0026 0.4305 0.2666; 0.6366 0.3005 0.2629; 0.1348 0.6999 0.2591; 0.3999 0.1035 0.2343; 0.9896 0.0438 0.2227", "Hf": "0.9940 0.9931 0.6767; 0.9934 0.4677 0.6700; 0.6693 0.6708 0.5882; 0.6535 0.1658 0.5875; 0.3275 0.3581 0.5037; 0.3130 0.8484 0.5012; 0.9838 0.0403 0.4171; 0.9724 0.5342 0.4164; 0.6417 0.7279 0.3335; 0.6325 0.2208 0.3304", "Zr": "0.4841 0.5363 0.6701; 0.4785 0.0118 0.6645; 0.1485 0.2131 0.5834; 0.1348 0.7071 0.5827; 0.8068 0.8988 0.4992; 0.7954 0.3882 0.4958; 0.4640 0.5845 0.4135; 0.4536 0.0758 0.4108; 0.1260 0.2816 0.3289; 0.1229 0.7499 0.3222"}}, "notes_on_the_results": {"doubts": ["By formal charges, the crystal's polarisation and any moved ions leave over 11 μC/cm² on each face. So its energy and stress include those of the field and the changed polarisation throughout it, and aren't its faces' own.", "Some of its molecules are on no cation, and can turn at little cost, so its levels and the vacuum's step are those of just one of many nearly tied arrangements."]}, "run_times": ["a crystal's r²SCAN+rVV10 relaxation in VASP, with steps from PET-MAD, 2 runs (12 atoms): 255 to 281 s each on 16 vCPUs (AMD EPYC, Intel Xeon).", "a search of the faces with the learned potential PET-MAD, 5 runs (60 to 96 atoms): 336 to 2,628 s each on 16 vCPUs (AMD EPYC, Intel Xeon).", "a film's r²SCAN+rVV10 relaxation in VASP, with steps from PET-MAD, 3 runs (60 atoms): 711 to 950 s each on 16 vCPUs (AMD EPYC).", "a film's r²SCAN+rVV10 relaxation in VASP, with steps from PET-MAD, 6 runs (96 atoms): 343 to 2,224 s each on 32 vCPUs (AMD EPYC, Intel Xeon).", "relaxations with the learned potential PET-MAD, 2 runs (60 to 96 atoms): 62 to 122 s each on 8 vCPUs (Intel Xeon).", "a film's single points in VASP, in r²SCAN+rVV10, r²SCAN, PBEsol and the LDA, with Bader's charges by critic2 (96 atoms): 2,928 s on 32 vCPUs (Intel Xeon).", "a film's one-shot HSE06 single point in VASP, after one in r²SCAN+rVV10 (96 atoms): 1,444 s on 32 vCPUs (AMD EPYC).", "a crystal's single points in VASP, in r²SCAN+rVV10, r²SCAN, PBEsol and the LDA, with Bader's charges by critic2 (12 atoms): 248 s on 8 vCPUs (AMD EPYC).", "a crystal's one-shot HSE06 single point in VASP, after one in r²SCAN+rVV10, 3 runs (12 atoms): 174 to 248 s each on 8 vCPUs (AMD EPYC).", "a crystal's single points in VASP, in r²SCAN+rVV10, r²SCAN, PBEsol and the LDA, with Bader's charges by critic2, 2 runs (12 atoms): 169 to 322 s each on 16 vCPUs (AMD EPYC).", "a film's single points in VASP, in r²SCAN+rVV10, r²SCAN, PBEsol and the LDA, with Bader's charges by critic2 (60 atoms): 1,193 s on 16 vCPUs (AMD EPYC).", "a film's one-shot HSE06 single point in VASP, after one in r²SCAN+rVV10 (60 atoms): 1,183 s on 16 vCPUs (Intel Xeon).", "a molecule's r²SCAN+rVV10 relaxation in VASP, and its single points in the other functionals (3 atoms): 457 s on 16 vCPUs (AMD EPYC)."]}